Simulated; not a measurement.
{"formula": "K6CoSe4", "space_group": "P6_3mc", "property": "band gap", "method": {"name": "HSE06, without phonons or spin–orbit coupling", "program": "dft", "known_error": "In our tests on 44 magnetic insulators of 3d metals, HSE06 missed the measured gap, mostly an edge of absorption, by 0.7 eV on average, and was usually too wide."}, "notes": ["HSE06 can open a false gap in a magnetic chalcogenide, pnictide or intermetallic compound of V, Cr, Fe, Co or Ni that is really a metal, or make a real gap far too wide: in one of our tests three times the measured one.", "Excitations within a partly filled d shell can absorb light far below this gap.", "The remaining notes are on the crystal's structure and ground state.", "r²SCAN+rVV10 can choose the wrong magnetic order, or give one to a crystal that really has none."], "values": {"band_gap_eV": 2.64, "gap_type": "indirect, but nearly direct", "valence_top_at": "K", "conduction_bottom_at": "Γ", "least_direct_gap_eV": 2.67, "least_direct_gap_at": "Γ"}, "structure": {"cell": {"a": 10.106, "c": 7.803}, "sites": [["K", "6c", 0.147, 0.853, 0], ["K", "6c", 0.4736, 0.5264, 0.3174], ["Co", "2b", "1/3", "2/3", 0.7021], ["Se", "2b", "1/3", "2/3", 0.0201], ["Se", "6c", 0.198, 0.802, 0.6028]], "relaxed_in": "r²SCAN+rVV10", "starting_structure": "a calculated one from the Materials Project"}, "ground_state": {"method": "r²SCAN+rVV10", "program": "dft", "energy_above_hull_meV_per_atom": 0, "band_gap_eV": 1.62, "magnetic_order": "antiferromagnetic"}, "run_times": {"this_property": ["HSE06 single point with band energies (22 atoms, 12 k-points, bands at 4 k-points, spin-polarised): 2.5 min on 32 vCPUs (AMD EPYC)."]}}